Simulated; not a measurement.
{"formula": "Rb2LiNp2S6", "space_group": "C2/m", "property": "band gap", "method": {"name": "HSE06, without phonons or spin–orbit coupling", "program": "dft", "known_error": "We have no test on such magnets, and in our tests on four magnetic dioxides of actinides HSE06 missed the measured gap by 0.3 eV on average."}, "notes": ["Whether the gap is direct is judged in the zone of the magnetic cell, which is twice as large as the crystal's primitive cell and folds its bands.", "Spin–orbit coupling, which is left out, splits a partly filled f shell, and may change this gap markedly.", "The remaining notes are on the crystal's structure and ground state.", "A partly filled 5f shell has several states in r²SCAN, and a calculation can end in one that is up to 0.1 eV per atom above the lowest, with another gap and another ranking of the magnetic orders.", "The ground state's moments on neptunium are the spins alone, without the orbital moments that spin–orbit coupling brings. The real moments on neptunium, and their order, may be quite different, or they may vanish.", "r²SCAN puts the filled 5f levels of neptunium too high and the empty ones too low, so the real gap may be much wider than r²SCAN's.", "r²SCAN+rVV10 can choose the wrong magnetic order, or give one to a crystal that really has none."], "values": {"band_gap_eV": 0.99, "gap_type": "indirect, but nearly direct", "least_direct_gap_eV": 1.0, "band_gap_with_spin_orbit_eV": null}, "structure": {"cell": {"a": 6.926, "b": 11.821, "c": 7.935, "beta": 105.5}, "sites": [["Rb", "4g", 0, 0.1581, 0], ["Li", "2c", 0, 0, 0.5], ["Np", "4h", 0, 0.3326, 0.5], ["S", "4i", 0.2912, 0, 0.3187], ["S", "8j", 0.2306, 0.1753, 0.6866]], "relaxed_in": "r²SCAN+rVV10", "starting_structure": "a calculated one from the Alexandria database"}, "ground_state": {"method": "r²SCAN+rVV10", "program": "dft", "energy_above_hull_meV_per_atom": 82, "band_gap_eV": 0.63, "band_gap_with_spin_orbit_eV": 0.63, "magnetic_order": "antiferromagnetic"}, "notes_on_the_results": {"notes": ["HSE06 with spin–orbit coupling isn't set up here for magnets. The change that the coupling makes in r²SCAN+rVV10 would leave a gap of 0.99 eV, but what it does to this partly filled shell there needn't hold in HSE06."]}, "run_times": {"this_property": ["HSE06 single point with band energies, 2 runs (22 atoms, 18 k-points, bands at 7 k-points, spin-polarised): 16 to 49 min each on 32 vCPUs (Intel Xeon).", "PBEsol+U single point, 2 runs (22 atoms, 6 k-points, spin-polarised): 57 s to 4.9 min each on 4 vCPUs (Intel Xeon).", "PBEsol+U search for the lowest filling of the orbitals (22 atoms, 6 k-points, spin-polarised, light settings): 10 min on 4 vCPUs (Intel Xeon).", "Together these used 36 vCPU-hours."]}}